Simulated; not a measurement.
{"formula": "K2PaNpN4", "space_group": "P2/m", "property": "band gap", "method": {"name": "HSE06, without phonons or spin–orbit coupling", "program": "dft", "known_error": "We have no test on such magnets, and in our tests on four magnetic dioxides of actinides HSE06 missed the measured gap by 0.3 eV on average."}, "notes": ["The least direct gap is taken within one spin.", "Spin–orbit coupling, which is left out, splits a partly filled f shell, and may change this gap markedly.", "Coordinates of k are in the reciprocal axes of the conventional cell.", "The remaining notes are on the crystal's structure and ground state.", "Few compounds of Pa have been made, so a missing competing phase is likelier than usual.", "A partly filled 5f shell has several states in r²SCAN, and a calculation can end in one that is up to 0.1 eV per atom above the lowest, with another gap and another ranking of the magnetic orders.", "The ground state's moments on neptunium are the spins alone, without the orbital moments that spin–orbit coupling brings. The real moments on neptunium, and their order, may be quite different, or they may vanish.", "r²SCAN puts the filled 5f levels of neptunium too high and the empty ones too low, so the real gap may be much wider than r²SCAN's.", "r²SCAN can choose the wrong magnetic order, or give one to a crystal that really has none."], "caution": "The crystal's structure or ground state is in some doubt; see the notes after the results.", "values": {"band_gap_eV": 2.07, "gap_type": "indirect", "valence_top_at": "zone-boundary point k = (0.5, 0.5, −0.5)", "conduction_bottom_at": "zone-boundary point k = (0, 0, 0.5)", "least_direct_gap_eV": 2.47, "least_direct_gap_at": "zone-boundary point k = (0.5, 0.5, −0.5)", "band_gap_with_spin_orbit_eV": null}, "structure": {"cell": {"a": 6.064, "b": 3.647, "c": 6.615, "beta": 105.75}, "sites": [["K", "1a", 0, 0, 0], ["K", "1e", 0.5, 0.5, 0], ["Pa", "1f", 0, 0.5, 0.5], ["Np", "1g", 0.5, 0, 0.5], ["N", "2m", 0.2408, 0, 0.6607], ["N", "2n", 0.2642, 0.5, 0.3359]], "relaxed_in": "r²SCAN", "starting_structure": "a calculated one from the Alexandria database"}, "ground_state": {"method": "r²SCAN", "program": "dft", "energy_above_hull_meV_per_atom": 32, "band_gap_eV": 0.99, "band_gap_with_spin_orbit_eV": 0.78, "magnetic_order": "ferromagnetic", "kind_of_order_is_decided_in_this_method": false}, "notes_on_the_results": {"notes": ["Both edges belong to the majority spin.", "HSE06 with spin–orbit coupling isn't set up here for magnets. The change that the coupling makes in r²SCAN would leave a gap of 1.85 eV, but what it does to this partly filled shell there needn't hold in HSE06.", "The remaining notes are on the crystal's structure and ground state.", "The magnetic order is undecided, since the lowest states are too close to rank with confidence.", "The gap depends on the order: in r²SCAN and on the same k-points, another state, with opposed spins and no net moment, has a gap that is 0.15 eV wider."]}, "run_times": {"this_property": ["HSE06 single point with band energies, 2 runs (8 atoms, 50 k-points, bands at 12 k-points, spin-polarised): 4.1 to 4.7 min each on 16 vCPUs (Intel Xeon).", "PBEsol+U single point, 2 runs (8 atoms, 16 k-points, spin-polarised): 13 to 23 s each on 4 vCPUs (Intel Xeon).", "PBEsol+U search for the lowest filling of the orbitals (8 atoms, 16 k-points, spin-polarised, light settings): 35 s on 4 vCPUs (Intel Xeon).", "Together these used 2.4 vCPU-hours."]}}